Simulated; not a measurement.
{"formula": "Mo2Ga4Al3", "space_group": "C2/m", "property": "relaxed structure and formation energy", "method": {"name": "r²SCAN", "program": "dft", "known_error": "On alloys and other crystals with few anions or none in our tests, it missed measured formation enthalpies by 0.05 eV per atom and volumes by 1.5% on average. Its competing phases and elements may have used any of our builds. Put on one zero, their energies agreed within 0.13 meV per atom in nine of ten, but about one magnetic run in fifty ended in another state."}, "notes": ["A learned potential took the relaxation's first steps, and DFT finished it. No distortion of lower symmetry was looked for, except any that an order of spins or orbitals brings, so the crystal may be unstable against one.", "The hull is built from a list of measured and predicted phases of these elements, in the same method. Most of those were relaxed by a learned potential and then loosely by DFT, which in a few left the potential's cell as it was.", "In our tests the cohesive energies of 22 transition metals missed by 0.4 eV per atom on average, and a compound carries its elements' errors in proportion.", "The states at the Fermi level are averaged over about 0.1 eV.", "A label such as Ga1 counts that element's sites, in the structure's order.", "The formation energy is relative to bcc Mo, α-Ga and fcc Al.", "Our list of phases has no other structure of this formula, so none was compared."], "structure": {"cell": {"a": 9.239, "b": 3.619, "c": 8.527, "beta": 109.65}, "sites": [["Mo", "4i", 0.3506, 0, 0.7839], ["Ga", "4i", 0.0195, 0, 0.6716], ["Ga", "4i", 0.3243, 0, 0.1103], ["Al", "2a", 0, 0, 0], ["Al", "4i", 0.3279, 0, 0.4489]], "relaxed_in": "r²SCAN", "before_relaxation": {"source": "a calculated one from the Alexandria database", "space_group": "C2/m", "cell": {"a": 9.324, "b": 3.631, "c": 8.638, "beta": 109.44}, "sites": [["Mo", "4i", 0.3497, 0, 0.7809], ["Ga", "4i", 0.0192, 0, 0.6712], ["Ga", "4i", 0.3245, 0, 0.1106], ["Al", "2a", 0, 0, 0], ["Al", "4i", 0.3269, 0, 0.449]]}}, "values": {"formation_energy_eV_per_atom": -0.169, "energy_above_hull_meV_per_atom": 87, "cohesive_energy_eV_per_atom": 3.88, "band_gap_eV": 0.0, "states_at_fermi_level_per_eV_per_atom": 0.38, "unenhanced_sommerfeld_coefficient_mJ_per_K2_per_mol_of_atoms": 0.89, "density_g_per_cm3": 6.82, "volume_Å3_per_atom": 14.92, "magnetic_order": "none", "dimensions_of_bonding": 3, "is_polar": false, "nearest_neighbours_Å": {"Mo–Al": 2.62, "Al–Al": 2.64, "Ga–Ga": 2.64}, "neighbours": {"Mo": "5 Al (2 at 2.62, 2 at 2.78 and 1 at 2.79 Å) and 7 Ga at 2.76 to 2.88 Å [cuboctahedron]", "Ga1": "3 Ga (2 at 2.65 and 1 at 2.83 Å), 6 Al at 2.70 to 3.02 Å and 3 Mo (2 at 2.76 and 1 at 2.88 Å) [cuboctahedron]", "Ga2": "4 Ga (2 at 2.64 and 2 at 2.65 Å), 4 Mo (2 at 2.77, 1 at 2.83 and 1 at 2.87 Å) and 4 Al (2 at 2.80, 1 at 2.82 and 1 at 2.88 Å) [cuboctahedron]", "Al1": "4 Mo at 2.62 Å and 8 Ga (4 at 2.80, 2 at 2.82 and 2 at 2.87 Å) [cuboctahedron]", "Al2": "3 Al (2 at 2.64 and 1 at 3.00 Å), 6 Ga at 2.70 to 3.02 Å and 3 Mo (2 at 2.78 and 1 at 2.79 Å) [cuboctahedron]"}, "shortest_distances_of_other_pairs_Å": {"Mo–Mo": 3.62}, "lowest_mixture_of_other_formulas": [{"formula": "MoGa4", "space_group": "Im-3m", "share_of_atoms": 0.486, "formation_energy_eV_per_atom": -0.175, "structure_is_by_analogy": true}, {"formula": "Mo3Al8", "space_group": "C2/m", "share_of_atoms": 0.458, "formation_energy_eV_per_atom": -0.372, "structure_is_from": "the Materials Project"}, {"formula": "Ga", "share_of_atoms": 0.056}], "energy_above_that_mixture_meV_per_atom": 87}, "notes_on_the_results": {"notes": ["No lower state came from starting with parallel or opposed spins."]}, "run_times": {"relaxation_and_ground_state": ["The learned potential PET-MAD, first guess at the structure, which DFT may not use (9 atoms): 13 s on 4 vCPUs (Intel Xeon).", "r²SCAN single point, 8 runs (9 atoms): from 9 s (288 k-points, light settings) to 25 s (240 k-points, spin-polarised, light settings) on 4 vCPUs, summing to 1.9 min.", "r²SCAN single point, 5 runs: from 7 s (18 atoms, 120 k-points, spin-polarised, light settings) to 15 s (18 atoms, 144 k-points, spin-polarised, light settings) on 16 vCPUs (AMD EPYC), summing to 56 s.", "r²SCAN relaxation, 2 runs (9 atoms): 13 s (288 k-points, 9 steps) and 14 s (675 k-points, 6 steps) on 16 vCPUs (AMD EPYC).", "r²SCAN single point with band energies (9 atoms, 384 k-points, bands at 432 k-points): 11 s on 16 vCPUs (AMD EPYC).", "Together these used 34 vCPU-minutes."]}}